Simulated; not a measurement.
{"formula": "SrCaYRuO6", "space_group": "Pc", "property": "lattice thermal conductivity", "of": {"temperature_K": 300}, "method": {"name": "the phonons' Boltzmann equation with three-phonon, four-phonon and isotope scattering but none by spins, and wave-like tunnelling between branches, on forces from r²SCAN", "program": "The DFT code, phono3py 4.13 and FourPhonon 1.3, with our own scripts for the force constants", "known_error": "In our test of r²SCAN near 300 K on 44 crystals that are bonded in three dimensions, it lay typically 13% above single crystals' measured values and 50% above polycrystals', and one in ten was off by a factor of 2. None of those was a metal or a magnet, or held hydrogen."}, "notes": ["Sr and Ca are ordered here on sites with like surroundings, over which a real sample may mix them at random. The conductivity is the ordered model's. Scattering by disorder is left out, so the disordered alloy's may be several times lower, above all where it mixes unlike masses.", "The conductivity is a mean over directions, for the perfect lattice as it is at 0 K, whether or not that survives to this temperature.", "The force constants were fitted to the forces in 70 randomly displaced supercells, with Born charges found by perturbation theory with PBEsol+U, on the crystal as relaxed in that, with a U of 3.5 eV on Ru.", "The forces are those of the antiferromagnetic state that was calculated, at 0 K. Heat that the spins carry is left out, and so is their scattering of phonons. That scattering would lower the lattice's part, above all where the spins are disordered. In our test at 300 K, MnF₂, MnO and MnTe, and NiO and Fe₂O₃ with a U, came out at 0.7 to 1.4 times their measured conductivities, but Cr₂O₃ at 3.4 times.", "The strongest bonds set the cubic forces' share, which says little of a loosely held atom.", "The carriers' medians are weighted by the heat that each mode carries, and that of the free path needn't be the product of the other two. These medians follow whichever modes still carry the heat, so more scattering can raise them.", "Branches are counted from the lowest at each wavevector.", "The phonons' mesh has 315 wavevectors, and a listed mode's share of the heat is that of all its equivalent wavevectors together. The modes nearest Γ also stand for the longer waves that the mesh misses, so their shares, and those of the lowest frequencies, depend on the mesh.", "Tunnelling between branches is in the conductivity, and is left out of the shares of the heat and of the medians.", "The heat capacity and the diffusivity too are the vibrations' alone.", "Wavevectors q are in the reciprocal axes of the conventional cell.", "The remaining notes are on the crystal's structure and ground state.", "r²SCAN can choose the wrong magnetic order, or give one to a crystal that really has none."], "caution": "The crystal's structure or ground state is in some doubt; see the notes after the results.", "values": {"conductivity_W_per_m_K": 2.8, "conductivity_by_axis_W_per_m_K": {"a": 2.7, "b": 2.8, "c": 2.6}, "principal_conductivities_W_per_m_K": [2.5, 2.8, 3.0], "isotopically_pure_conductivity_W_per_m_K": 2.8, "conductivity_in_100_nm_grains_W_per_m_K": 2.1, "conductivity_by_axis_within_one_100_nm_grain_W_per_m_K": {"a": 2.1, "b": 2.1, "c": 2.0}, "frequency_below_which_heat_is_carried_in_100_nm_grains_cm-1": {"50%": 68, "90%": 199}, "percent_of_heat_by_the_lowest_three_branches_in_100_nm_grains": 70, "lattice_thermal_diffusivity_mm2_per_s": 1.1, "isochoric_heat_capacity_MJ_per_m3_K": 2.53, "heat_carriers": {"median_free_path_nm": 32, "median_speed_km_per_s": 3.5, "median_lifetime_ps": 7.1, "percent_of_heat_capacity_that_carries_half_the_heat": 0.37}, "frequency_below_which_heat_is_carried_cm-1": {"50%": 59, "90%": 169}, "percent_of_heat_by_frequency_cm-1": {"0 to 50": 31, "50 to 75": 32, "75 to 100": 18, "100 to 125": 4, "125 to 150": 2, "150 to 175": 4, "175 to 200": 2, "200 to 225": 1, "225 to 250": 1, "over 250": 5}, "percent_of_heat_by_branch": {"1": 24, "2": 27, "3": 27, "4": 2, "5": 2, "6": 1, "7 to 60": 16}, "modes_that_carry_the_most_heat": [{"branch": 3, "at": "q = (1/9, 0, 0)", "equivalent_wavevectors": 2, "frequency_cm-1": 51, "speed_km_per_s": 6.1, "lifetime_ps": 14, "percent_of_heat": 4.1}, {"branch": 3, "at": "q = (0, 0, 1/5)", "equivalent_wavevectors": 2, "frequency_cm-1": 59, "speed_km_per_s": 6.8, "lifetime_ps": 12, "percent_of_heat": 4.0}, {"branch": 3, "at": "q = (0, 1/7, 0)", "equivalent_wavevectors": 2, "frequency_cm-1": 56, "speed_km_per_s": 6.4, "lifetime_ps": 10, "percent_of_heat": 3.7}, {"branch": 3, "at": "q = (1/9, 0, −1/5)", "equivalent_wavevectors": 2, "frequency_cm-1": 50, "speed_km_per_s": 6.5, "lifetime_ps": 12, "percent_of_heat": 3.5}, {"branch": 3, "at": "q = (0, 1/7, 1/5)", "equivalent_wavevectors": 4, "frequency_cm-1": 78, "speed_km_per_s": 6.0, "lifetime_ps": 7.1, "percent_of_heat": 3.5}, {"branch": 3, "at": "q = (1/9, 1/7, −1/5)", "equivalent_wavevectors": 4, "frequency_cm-1": 76, "speed_km_per_s": 6.2, "lifetime_ps": 6.8, "percent_of_heat": 3.5}, {"branch": 2, "at": "q = (0, 1/7, 0)", "equivalent_wavevectors": 2, "frequency_cm-1": 34, "speed_km_per_s": 4.0, "lifetime_ps": 22, "percent_of_heat": 3.1}, {"branch": 1, "at": "q = (1/9, 0, 0)", "equivalent_wavevectors": 2, "frequency_cm-1": 30, "speed_km_per_s": 3.8, "lifetime_ps": 27, "percent_of_heat": 2.9}], "heat_capacity_weighted_anharmonic_linewidth_percent_of_frequency": 2.8, "cubic_forces_at_classical_thermal_displacements_percent_of_harmonic": 15, "four_phonon_percent_of_heat_carrying_phonons_scattering": 11, "tunnelling_percent_of_conductivity": 17}, "structure": {"cell": {"a": 5.656, "b": 5.798, "c": 9.804, "beta": 124.66}, "sites": [["Sr", "2a", 0, 0.21, 0], ["Ca", "2a", 0.4732, 0.3051, 0.5002], ["Y", "2a", 0.7402, 0.2457, 0.2508], ["Ru", "2a", 0.2392, 0.251, 0.7491], ["O", "2a", 0.014, 0.4519, 0.7938], ["O", "2a", 0.1139, 0.031, 0.3035], ["O", "2a", 0.3864, 0.4794, 0.1994], ["O", "2a", 0.4707, 0.0652, 0.6989], ["O", "2a", 0.5531, 0.2866, 0.9822], ["O", "2a", 0.9033, 0.2246, 0.5179]], "relaxed_in": "r²SCAN", "starting_structure": "a calculated one from the Materials Project"}, "ground_state": {"method": "r²SCAN", "program": "dft", "energy_above_hull_meV_per_atom": 17, "magnetic_order": "antiferromagnetic"}, "notes_on_the_results": {"notes": ["The direction of the lowest principal value lies 25° from c.", "The conductivity would be 11% higher without four-phonon scattering, and unchanged in the relaxation-time approximation.", "Our own correction for the longest sound waves, which phono3py's mesh samples poorly, gives 17% of the conductivity.", "The grains' walls are taken to scatter every phonon. The conductivity in grains includes 0.49 W/(m K) of tunnelling, which was calculated again with the walls' scattering added to the modes' widths. The values by axis within one grain include tunnelling.", "Tunnelling isn't calculated again for the mean values without four-phonon scattering and with one isotope of each element, but is held at 0.49 W/(m K).", "By the fitted force constants, the lowest optical mode at Γ is 93 cm⁻¹, with 30% of its kinetic energy on Sr, 24% on O, 17% on Ru, 16% on Y and 13% on Ca; and the lowest mode of the waves that double the cell, at q = (0, 0, 1/2), is 62 cm⁻¹, with 25% of its kinetic energy on Sr, 24% on O, 23% on Y and 19% on Ru. A mode can be low because its atoms are heavy, so these shares needn't show which atom is held most loosely.", "A separate calculation of its harmonic spectrum, by frozen waves, found no imaginary mode at its own wavevectors.", "The remaining notes are on the crystal's structure and ground state.", "In rougher runs, whose k-points may differ, another magnetic order lies only 0.8 meV per Ru above the one that is given, and has a gap in r²SCAN that is about 0.3 eV narrower.", "Without a U, the gap in r²SCAN of a compound with moments on an open d shell can be several times too narrow.", "The ground state leaves out spin–orbit coupling, which is strong on Ru, and can change or remove the moments, and with them the order and any gap."]}, "run_times": {"this_property": ["Drawing of randomly displaced supercells: 8 s on 4 vCPUs (AMD EPYC).", "r²SCAN single point, 30 runs (spin-polarised): from 4 s (160 atoms, 4 k-points) to 10 s (200 atoms, 12 k-points) on one H100 GPU, summing to 2.6 min.", "r²SCAN single point, 28 runs (spin-polarised): from 54 s (160 atoms, 4 k-points) to 6.3 min (200 atoms, 4 k-points) on 16 vCPUs, summing to 58 min.", "r²SCAN single point, 16 runs (spin-polarised): from 84 s to 3.6 min (both of those: 120 atoms, 4 k-points) on 4 vCPUs, summing to 34 min.", "PBEsol+U single point, 2 runs (40 atoms, spin-polarised): 39 s (16 k-points) and 1.8 min (75 k-points) on 4 vCPUs (Intel Xeon).", "PBEsol+U relaxation (40 atoms, 16 k-points, spin-polarised, 6 steps): 1.9 min on 4 vCPUs (Intel Xeon 6975P-C).", "PBEsol+U single point with band energies, 2 runs (40 atoms, 75 k-points, spin-polarised): 6 s (bands at 51 k-points) and 7 s (bands at 69 k-points) on one H100 GPU.", "PBEsol+U DFPT permittivity and Born charges with their ground state (40 atoms, 32 k-points, 240-point k-mesh for the field's response in a reduced basis, spin-polarised): 13 min on 32 vCPUs (Intel Xeon).", "phono3py and FourPhonon, phonon Boltzmann transport with three-phonon scattering and randomly sampled four-phonon processes, after a fit of force constants to given forces (20 atoms, 315 three-phonon q-points): 13 min on 16 vCPUs (AMD EPYC).", "Together these used 29 vCPU-hours and 2.8 min of an H100."]}}